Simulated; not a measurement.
{"formula": "Mg5Se4S", "space_group": "Immm", "property": "point defect", "of": {"defect": "F on S's site"}, "method": {"name": "HSE06 supercell at one k-point, with the atoms held where r²SCAN left them after a search in PBEsol, and corrected for its size", "program": "VASP 6.6.1, with our DFT code for the band gap and the permittivities, and pydefect 0.10.1 for the correction"}, "notes": ["Charges from +1 to −1 were calculated, in a supercell of 60 atoms whose images lie 11.5 Å apart. There, at one mean-value k-point, away from Γ, VASP relaxed twelve defect structures with PBEsol, and then, with r²SCAN, the best at each charge that the defect held. A relaxation stops, often at its first step in the second functional, once it is predicted to gain under 4 meV more in the first or 8 meV in the second, and that gain is counted. One that runs out of steps may have up to 50 meV left. The size correction (after Kumagai and Oba) uses a static permittivity of 16.7 to 18.6 by axis.", "Only the nearest neighbours are listed, so longer bonds may be left out.", "The remaining notes are on the crystal's structure and ground state.", "The gap in r²SCAN is typically 20 to 30% too narrow, by our tests."], "caution": "Some of these results are doubtful; see the notes after them.", "values": {"host_band_gap_eV": 2.69, "stable_charges": [1, 0], "further_charges_may_be_stable": true, "transition_levels": [{"charges": "+1/0", "above_valence_band_eV": null, "below_conduction_band_eV": null}]}, "structure": {"cell": {"a": 3.83, "b": 5.422, "c": 19.167}, "sites": [["Mg", "2a", 0, 0, 0], ["Mg", "4i", 0, 0, 0.2016], ["Mg", "4i", 0, 0, 0.4055], ["Se", "4j", 0.5, 0, 0.0991], ["Se", "4j", 0.5, 0, 0.302], ["S", "2d", 0.5, 0, 0.5]], "relaxed_in": "r²SCAN", "starting_structure": "a calculated one from the Alexandria database"}, "ground_state": {"method": "r²SCAN", "program": "our DFT code", "energy_above_hull_meV_per_atom": 17, "magnetic_order": "none"}, "notes_on_the_results": {"notes": ["VASP then ran HSE06 on two of the defect's structures and on the perfect cell, with the atoms held. Those are the states that were stable in r²SCAN or might become so, and the hybrid hasn't tested any other charge. The valence-band top is the perfect cell's highest level, moved by r²SCAN's step from its k-point to the true top, and the gap of 2.7 eV is HSE06's by our DFT code.", "As the Fermi level rises through the gap, the defect's charge goes from +1 to 0. (+1/0) isn't settled: at a charge of 0, the search for a trapped electron found only one that has at most a quarter of its orbital on any one atom, and whose depth this method can't give. It isn't known whether the defect can turn negative.", "Counting from the valence-band top, the study from r²SCAN's energies, in the same gap, has (+1/0) not settled.", "At a charge of +1, it has 3 Mg at 2.06 to 2.51 Å, where S had 6 Mg at 2.64 to 2.71 Å (of which 3 Mg are now 3.43 to 3.53 Å away), and lies 0.8 Å off the site.", "These further numbers aren't settled. By HSE06's own states, at +1 and 0, (+1/0) lies 0.19 eV inside the conduction band.", "HSE06 often makes so wide a gap too narrow, by a few tenths of an eV or, in the widest, by over 2 eV, so levels may lie further from one edge or both than is given, and one just inside the true gap may be missed."], "on_the_method": {"known_error": "Twenty donors' levels were 0.13 eV from measured ones on average, but the eight deeper than 0.1 eV were 0.3 off and the worst 1.2."}}, "run_times": {"this_property": ["Our DFT code, r²SCAN single point (10 atoms, 48 k-points): 8 s on 4 vCPUs (AMD EPYC).", "Our DFT code, HSE06 single point with band energies (10 atoms, 64 k-points, bands at 1 k-point): 61 s on 16 vCPUs (AMD EPYC).", "Our DFT code, r²SCAN single point with band energies (10 atoms, 144 k-points, bands at 4 k-points): 11 s on 4 vCPUs (AMD EPYC).", "Our DFT code, r²SCAN DFPT Γ-point phonons, permittivity and Born charges with their ground state (10 atoms, 80 k-points, further k-points of its own for the field's response): 34 s on 16 vCPUs (AMD EPYC).", "pydefect, finite-size charge corrections, 14 runs: 2 to 3 s each on 4 vCPUs, summing to 35 s.", "Its runs, timed or not, include those on the perfect crystal, and the semilocal search for the defect's structures."]}}